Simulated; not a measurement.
{"formula": "CH4N5Cl", "space_group": "Cc", "property": "electric field gradients and quadrupole couplings", "method": {"name": "r²SCAN+rVV10", "program": "dft", "known_error": "In our tests on 74 crystals, 83 quadrupole couplings of various elements lay typically 10% from the measured ones, and within 25% four times in five, though small ones can be far off."}, "notes": ["The gradients are for atoms at rest. Vzz is the tensor's principal value of largest size. A coupling is the size of eQVzz/h, for the isotope's tabulated quadrupole moment Q (Stone, IAEA, INDC(NDS)-0833, 2021). A site's number counts its element's sites in the structure's order.", "Our tests had no ²H, and no ¹⁴N in a molecule. Where water or a CH₃, NH₃ or NH₄ group turns, a measured coupling is an average, and can be far smaller.", "The remaining notes are on the crystal's structure and ground state.", "In a crystal of molecules, the gap in r²SCAN+rVV10 was typically 35 to 45% narrower than by G₀W₀ in our tests."], "caution": "Some of these results are doubtful; see the notes after them.", "values": {"sites": {"C": {"Vzz_1e21_V_per_m2": 2.31, "asymmetry": 0.82}, "H1": {"Vzz_1e21_V_per_m2": 3.2, "asymmetry": 0.17, "isotope": "2H", "quadrupole_coupling_size_MHz": 0.221, "highest_NQR_line_MHz": 0.175}, "H2": {"Vzz_1e21_V_per_m2": 2.97, "asymmetry": 0.18, "isotope": "2H", "quadrupole_coupling_size_MHz": 0.205, "highest_NQR_line_MHz": 0.163}, "H3": {"Vzz_1e21_V_per_m2": 2.94, "asymmetry": 0.21, "isotope": "2H", "quadrupole_coupling_size_MHz": 0.203, "highest_NQR_line_MHz": 0.163}, "H4": {"Vzz_1e21_V_per_m2": 3.2, "asymmetry": 0.16, "isotope": "2H", "quadrupole_coupling_size_MHz": 0.221, "highest_NQR_line_MHz": 0.175}, "N1": {"Vzz_1e21_V_per_m2": -6.87, "asymmetry": 0.49, "isotope": "14N", "quadrupole_coupling_size_MHz": 3.4, "highest_NQR_line_MHz": 2.97}, "N2": {"Vzz_1e21_V_per_m2": -1.43, "asymmetry": 0.79, "isotope": "14N", "quadrupole_coupling_size_MHz": 0.708, "highest_NQR_line_MHz": 0.671}, "N3": {"Vzz_1e21_V_per_m2": -6.34, "asymmetry": 0.51, "isotope": "14N", "quadrupole_coupling_size_MHz": 3.13, "highest_NQR_line_MHz": 2.75}, "N4": {"Vzz_1e21_V_per_m2": 4.92, "asymmetry": 0.38, "isotope": "14N", "quadrupole_coupling_size_MHz": 2.43, "highest_NQR_line_MHz": 2.06}, "N5": {"Vzz_1e21_V_per_m2": 10.9, "asymmetry": 0.29, "isotope": "14N", "quadrupole_coupling_size_MHz": 5.38, "highest_NQR_line_MHz": 4.43}, "Cl": {"Vzz_1e21_V_per_m2": -3.01, "asymmetry": 0.71, "Vzz_axis": "at 89° to the line to its nearest atom, an H", "isotope": "35Cl", "quadrupole_coupling_size_MHz": 5.95, "highest_NQR_line_MHz": 3.21}}}, "structure": {"cell": {"a": 4.906, "b": 10.819, "c": 9.474, "beta": 95.76}, "sites": [["C", "4a", 0, 0.0547, 0], ["H", "4a", 0.1629, 0.2233, 0.0303], ["H", "4a", 0.2023, 0.4946, 0.1189], ["H", "4a", 0.2807, 0.1418, 0.8875], ["H", "4a", 0.2975, 0.3473, 0.6361], ["N", "4a", 0.1755, 0.1426, 0.9758], ["N", "4a", 0.2057, 0.086, 0.3745], ["N", "4a", 0.3139, 0.4314, 0.5893], ["N", "4a", 0.3756, 0.1256, 0.3177], ["N", "4a", 0.4979, 0.4408, 0.9331], ["Cl", "4a", 0.4713, 0.156, 0.6944]], "relaxed_in": "r²SCAN+rVV10", "starting_structure": "a measured one from the Crystallography Open Database"}, "ground_state": {"method": "r²SCAN+rVV10", "program": "dft", "energy_above_hull_meV_per_atom": 262, "magnetic_order": "none"}, "notes_on_the_results": {"notes": ["By Löwdin's projections, Cl's p orbital along the axis of Vzz holds 1.97 electrons, and the two across it 1.87 each on average. These counts move charge from anions to cations, so they compare only between sites with like neighbours, and to about 0.03 electron. In our tests an imbalance of under 0.2 electron followed the gradient poorly.", "Where the asymmetry is near 1, Vzz's sign and axis say little.", "The remaining notes are on the crystal's structure and ground state.", "Its volume ends 6% smaller than in the measured structure from which it began. The calculation leaves out thermal and zero-point expansion."]}, "run_times": {"this_property": ["r²SCAN+rVV10 single point with electric field gradients (22 atoms, 160 k-points): 8 s on 16 vCPUs (AMD EPYC).", "r²SCAN+rVV10 single point (22 atoms, 160 k-points): 23 s on 16 vCPUs (Intel Xeon).", "Together these used 8.3 vCPU-minutes."]}}